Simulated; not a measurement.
{"formula": "GaAl3P4", "space_group": "P-43m", "property": "core-level shift in X-ray photoemission", "of": {"line": "Ga 2p", "reference": "gallium, in space group 64"}, "method": {"name": "r²SCAN without spin–orbit coupling, with a core electron taken out of one atom in a supercell of 32 atoms, and the valence electrons relaxed (ΔSCF). Our own script subtracts the reference crystal's result", "program": "VASP 6.6.1, with our DFT code and pydefect 0.10.1 for a charged supercell's images", "known_error": "In our tests on 31 lines of mostly covalent crystals with a gap and no oxygen or halogen, it missed the measured shifts by 0.3 eV on average, usually too high, and by about 0.9 in diamond, AlN and ZnS, while in ionic oxides most shifts were about 1 eV too high."}, "notes": ["The hole leaves the supercell charged. The screening part includes a correction of +0.31 eV for its periodic images, with the electrons' permittivity of 7.8 that our DFT code gives in r²SCAN.", "Counted from the valence band's top, as the known error's measurements of such crystals are too, a shift tells as much of that top as of the atom's charge. Counted from the Fermi level, as most spectra are, the line would lie higher by up to that top's real distance from the conduction band. The top is r²SCAN's, whose error differs between kinds of state, so a small shift between two crystals with unlike tops may be the functional's.", "A positive shift is a higher binding energy than the reference's. The initial-state part is from the level's depth in the ground state, and the screening part is positive where the hole is screened less well than in the reference. Satellites, vibrations and surfaces are left out.", "The level's depth is from the crystal's own cell, and the screening part from two runs of the supercell with the same settings, with the hole and without. There the hole's atom is a species of its own, and the others may have softer PAW files.", "The reference was calculated at its measured structure.", "The remaining notes are on the crystal's structure and ground state.", "The gap in r²SCAN is typically 20 to 30% too narrow, by our tests."], "structure": {"cell": {"a": 5.474}, "sites": [["Ga", "1a", 0, 0, 0], ["Al", "3c", 0, 0.5, 0.5], ["P", "4e", 0.2502, 0.2502, 0.2502]], "relaxed_in": "r²SCAN", "starting_structure": "an ordered model of a disordered alloy, made by putting other elements into a structure from the Materials Project or the Crystallography Open Database and relaxing it with the learned potential PET-OMat"}, "values": {"binding_energy_from_the_valence_band_top_eV": 1116.19, "binding_energy_shift_eV": -0.21, "initial_state_part_eV": -0.94, "screening_part_eV": 0.73, "counted_from": "the valence band's top", "reference_counted_from": "the Fermi level"}, "ground_state": {"method": "r²SCAN", "program": "our DFT code", "energy_above_hull_meV_per_atom": 3, "magnetic_order": "none"}, "run_times": {"this_property": ["Our DFT code, r²SCAN DFPT permittivity and Born charges with their ground state (8 atoms, 108 k-points, further k-points of its own for the field's response): 18 s on 4 vCPUs (AMD EPYC).", "pydefect, image-charge correction: 2 s on 4 vCPUs (AMD EPYC).", "Its runs, timed or not, include those on its reference."]}}